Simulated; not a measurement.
{"property": "capture of carriers at a defect's level", "host": "wurtzite GaN", "formula": "GaN", "space_group": "P6_3mc", "defect": "an interstitial Ir", "symbol": "Ir_i", "level": "(+1/0)", "series": ["Capture at the levels of Ir_i in wurtzite GaN", "Capture at the (+1/0) level of Ir_i in wurtzite GaN, alone and with a neighbouring defect", "Capture at the (+1/0) level of interstitials in wurtzite GaN", "Capture at the (+1/0) level of interstitial Ir, in several hosts"], "method": "Every value is calculated by DFT, and not measured, in our plane-wave PAW DFT code. Each is under its method's name: the screened hybrid HSE06; DD-r²SCAN, which is r²SCAN with a share of 1/ε∞ = 0.184 of unscreened exact exchange; the middle-range hybrid HISS; or plain r²SCAN, whose gap is too narrow. The cell has 156 sites, on r²SCAN's lattice, with one mean-value k-point and smooth cutoffs centred on 480 eV (HSE06 and HISS) and 570 eV (DD-r²SCAN and r²SCAN). Each charge's start came from a search of many sites, shapes and spins in r²SCAN and HSE06. HSE06 relaxed those starts. To find two states that a downhill path joins, one charge's structure is then given the other charge and relaxed. Each method relaxed both states at those spins, and followed each along the line through the minima, with closed shells kept unpolarised. Lower electronic states were searched for at both minima's structures, and not at the other points. The points take a looser SCF tolerance than the default, which moved a test's energy by under 0.2 meV. Where the carrier leaves its orbital on the defect, the difference of the two curves is extended as a straight line. Levels have Kumagai and Oba's correction (Phys. Rev. B 89, 195205), and count from that method's own band edges. The ions beyond the cell are added, as a second vibration that a point charge displaces, to the relaxation energies, Huang–Rhys factors, light, barriers and cross-sections. Cross-sections follow Alkauskas, Yan and Van de Walle (Phys. Rev. B 90, 075202), on each method's anharmonic curves. All take HSE06's electron–phonon coupling with the bands within 26 meV of the edge, uncorrected for the cell's charge, and a point charge's Sommerfeld factor at HSE06's harmonic mean mass. That analysis is by our own code. There is no spin–orbit coupling, dispersion term, vibrational entropy or narrowing of the gap by vibrations.", "lab_check": {"result": "This kind missed most of the marks that were set before it was compared with measurements. Only its levels passed. The figures are HSE06's, mostly for Si, Ge and GaN, and no gate oxide or silicon nitride was checked.", "levels": "Passed in HSE06 and DD-r²SCAN, and missed in the other two. 55 of 57 were found, and missed by 0.13 eV on average (10% of the gap), and by up to 0.67. DD-r²SCAN's missed by 0.13, HISS's by 0.18 and r²SCAN's by 0.28. Differences within a host missed by 0.14 eV, which is 90% of their mean size, though those over 0.2 eV had the right sign in 93% of pairs. The only three in oxides (Ga₂O₃ and ZnO) were all about 0.4 eV too shallow (34 to 71% of their depth). HSE06's gaps of GaN and AlN are 8% too narrow, and the other hybrids' 5 to 16% too wide. Oxides' gaps may be further off.", "relaxation_energies": "Missed. 20 were too large by 0.17 eV on average (53% of the measured mean), as an offset and not a factor, and the other hybrids' were larger still. In GaN about 0.07 eV of that comes from how the measured ones are defined. Changes within a host were good to 28%, and those over 0.1 eV had the right sign in 96% of pairs. Ten phonon energies were 37% too low, largely as they leave out the ions beyond the cell.", "light": "Missed. All 16 energies were too low, by 0.45 eV on average (17%; DD-r²SCAN's missed by 12% and HISS's by 11%) and by up to 1.3 in ZnO, though changes over 0.2 eV within a host all had the right sign. Ten widths in GaN were within 11% on average, but their order was unreliable.", "cross_sections": "Missed badly. 30 of 44 got a value. The 16 that release under three times their relaxation energy were off by a median factor of 10, and by up to 10⁵. The other 14 were off by a median factor of about 6,000, and by up to 10¹⁰ or more, nearly all too low, as were all 7 at attractive centres.", "barriers": "Missed. The cross-sections' own had a value for only 11, which missed by 0.02 eV on average, or as much as their size. Of the 16 classical barriers on the curves, 8 were under 0.1 eV, and the rest were 0.12 to 2.3 eV. So a high barrier or a small cross-section here doesn't show that the real capture is slow."}, "known_error": "A random sample, of 69 levels of 25 defects, was repeated in HSE06 in a cell about twice as large, at one k-point. In gaps over 2 eV the levels moved by 0.3% of the gap on average, the relaxation energies by 1.5% of their mean and the barriers by 5% of theirs. In narrower gaps those were 1.3%, 7% and 27%, the last mostly in a few cases. Cross-sections typically moved under twofold, but at worst by over 10⁵ (in Ge). By the later, fuller set of those repeats, about one in nine distances between the minima, and one in seven Huang–Rhys factors, moved by 10% or more. Searching 26 crossings in all coordinates changed their barriers by about 20% of their mean, and lowered 5 by over 0.1 eV. In a small cell, VASP's HSE06 repeated 172 sums of the two relaxation energies to 0.3% of their mean in the wider gaps, and to 0.5% in the narrower. In one more it ended in another electronic state, and was 55% higher. A barrier that rests on an extended curve is rough. Searching 47 defects again, with three times the random moves, found a state that was over 0.1 eV lower at 5 of their 154 stable charges (3%), all in oxides.", "definitions": "Q is the mass-weighted distance along the straight line from the higher charge's minimum (x = 0) to the lower's (x = 1). A charge's relaxation energy is its energy at the other's structure above its own minimum. Its phonon energy is from the cell's curvature along Q about that minimum, and its Huang–Rhys factor counts the phonons in its relaxation. A barrier on the curves is the least classical energy at which the two states meet, with the carrier at its band's edge. Tunnelling or a crossing off the line can make a real activation energy far lower, and a repulsive centre's field adds to it. Marcus's is (released − λ)²/4λ, for the mean relaxation energy λ, where the two are within twofold. A capture is inverted if it releases more than the final charge's relaxation energy. Light's energies are vertical ones, between the level and that band's edge. They're given where they lie in the gap and both charges keep the carrier on the defect, and don't show that it glows. A width is at half height, for a Gaussian. It takes one vibration along the line for all those in the cell, and so is narrower than they would give wherever soft and stiff ones both take part. A cross-section is for direct capture by many phonons alone, into one final structure, and is the coefficient over √(3kT/m), with the density-of-states mass. It leaves out capture through excited or hydrogen-like states, other vibrations, Auger capture and light, so a real one can be far larger. The carrier is taken to be in its band, though many oxides trap holes by themselves. A host's atom between the sites, with an empty site beside it, has sometimes just swung aside by about 1 Å, with its bonds whole. A small v is a vacancy.", "notes_with_values_in_HSE06_unless_they_name_another_method": ["Some of these results are doubtful; see the notes after them."], "band_gap_eV": {"HSE06": 3.21, "DD-r²SCAN": 3.69, "HISS": 4.06, "r²SCAN": 2.36}, "level_above_valence_band_eV": {"HSE06": 2.24, "DD-r²SCAN": 2.39, "HISS": 2.59, "r²SCAN": 1.63}, "distance_between_the_minima_u½Å": {"HSE06": 8.31, "DD-r²SCAN": 7.77, "HISS": 9.64, "r²SCAN": 8.87}, "longest_move_of_an_atom_Å": {"HSE06": 0.5, "DD-r²SCAN": 0.49, "HISS": 0.52, "r²SCAN": 0.52}, "part_of_each_relaxation_energy_from_ions_beyond_the_cell_eV": 0.14, "states": [{"charge": 1, "net_spin_μB": 0, "structure_in_HSE06": "One Ir lies between the sites, with 3 N at 1.79 to 2.21 Å and 4 Ga at 2.29 to 2.66 Å. Of the host's other atoms, these have drawn apart: Ga–N from 1.95 to 2.79 Å and Ga–N from 1.95 to 2.80 Å.", "relaxation_energy_eV": {"HSE06": 1.29, "DD-r²SCAN": 1.3, "HISS": 1.47, "r²SCAN": 1.15}, "phonon_energy_meV": {"HSE06": 18, "DD-r²SCAN": 18, "HISS": 18, "r²SCAN": 17}, "Huang_Rhys_factor": {"HSE06": 66.0, "DD-r²SCAN": 65.0, "HISS": 74.0, "r²SCAN": 60.0}}, {"charge": 0, "net_spin_μB": 1, "structure_in_HSE06": "One Ir lies between the sites, with 3 N at 1.97 to 2.44 Å and 5 Ga at 2.21 to 2.60 Å. Of the host's other atoms, these have drawn apart: N–Ga from 1.95 to 2.78 Å and Ga–N from 1.95 to 2.85 Å.", "relaxation_energy_eV": {"HSE06": 0.87, "DD-r²SCAN": 0.88, "HISS": 0.96, "r²SCAN": 0.85}, "phonon_energy_meV": {"HSE06": 17, "DD-r²SCAN": 16, "HISS": 19, "r²SCAN": 17}, "Huang_Rhys_factor": {"HSE06": 46.0, "DD-r²SCAN": 47.0, "HISS": 45.0, "r²SCAN": 42.0}}], "electron_capture": {"reaction": "Ir_i(+1) + e⁻ → Ir_i(0)", "centre": "attractive", "energy_released_eV": {"HSE06": 0.98, "DD-r²SCAN": 1.3, "HISS": 1.46, "r²SCAN": 0.73}, "barrier_on_the_curves_eV": {"HSE06": 0.01, "DD-r²SCAN": "not found, as the level stops moving", "HISS": "not found, as the level stops moving", "r²SCAN": 0.01}, "Marcus's_barrier_eV": {"HSE06": 0.0, "DD-r²SCAN": 0.01, "HISS": 0.01, "r²SCAN": 0.02}, "emitted_light_eV": {"HSE06": 0.1, "DD-r²SCAN": 0.42, "HISS": 0.5}, "its_width_at_0_K_eV": {"DD-r²SCAN": 0.29, "HISS": 0.28}, "absorbed_light_that_frees_the_carrier_eV": {"HSE06": 2.27, "DD-r²SCAN": 2.6, "HISS": 2.93, "r²SCAN": 1.88}, "doubts_on_the_cross_section": "An attractive centre often captures much faster through its hydrogen-like states.", "direct_multiphonon_cross_section_at_300_K_cm²": {"HSE06": 7e-15, "r²SCAN": 9.3e-15}, "in_HSE06": {"coupling_eV_per_u½Å": 0.0033, "coupling_taken_at": "Ir_i(0)", "Sommerfeld_factor_at_300_K": 7.4, "coefficient_at_300_K_cm³_per_s": 1.8e-07, "cross_section_cm²": {"150 K": 1.3e-14, "450 K": 4.5e-15}, "its_activation_energy_near_300_K_eV": -0.03}}, "hole_capture": {"reaction": "Ir_i(0) + h⁺ → Ir_i(+1)", "centre": "neutral", "energy_released_eV": {"HSE06": 2.24, "DD-r²SCAN": 2.39, "HISS": 2.59, "r²SCAN": 1.63}, "barrier_rests_on_an_extended_curve_in": "HSE06 and DD-r²SCAN", "Marcus's_barrier_eV": {"HSE06": 0.31, "DD-r²SCAN": 0.39, "HISS": 0.39, "r²SCAN": 0.1}, "emitted_light_eV": {"HSE06": 0.95, "DD-r²SCAN": 1.09, "HISS": 1.12, "r²SCAN": 0.49}, "its_width_at_0_K_eV": {"HSE06": 0.31, "DD-r²SCAN": 0.33, "HISS": 0.3, "r²SCAN": 0.29}, "absorbed_light_that_frees_the_carrier_eV": {"HSE06": 3.11, "DD-r²SCAN": 3.27, "HISS": 3.55}, "doubts_on_the_cross_section": "With the coupling at Ir_i(0) instead, HSE06 gives 3.2e-21 cm².", "direct_multiphonon_cross_section_at_300_K_cm²": {"HSE06": 1.5e-19, "DD-r²SCAN": 3.1e-20, "HISS": 2.1e-21, "r²SCAN": 2.1e-16}, "its_range_among_the_hybrids_in_decades": 1.9, "in_HSE06": {"coupling_eV_per_u½Å": 0.0077, "coupling_taken_at": "Ir_i(+1)", "Sommerfeld_factor_at_300_K": 1.0, "coefficient_at_300_K_cm³_per_s": 1.5e-12, "cross_section_cm²": {"150 K": 7.1e-20, "450 K": 3.7e-19}, "its_activation_energy_near_300_K_eV": 0.05}}, "agreement_between_methods": {"the_level_lies": {"in the gap's upper half": "HSE06, DD-r²SCAN, HISS and r²SCAN"}, "the_lower_barrier_on_the_curves_is": {"the electron's": "HSE06 and r²SCAN"}, "the_electron's_capture_is": {"inverted": "HSE06, DD-r²SCAN and HISS", "not inverted": "r²SCAN"}, "the_hole's_capture_is": {"inverted": "HSE06, DD-r²SCAN, HISS and r²SCAN"}, "range_of_λ_among_the_hybrids_as_percent_of_its_mean": 12}, "atoms_in_HSE06": {"orbital_that_takes_the_carrier": "By Löwdin's projections at x = 0.4 and one k-point, which can make like atoms differ, it has 42% on Ir1 (mostly d), 29% on N1 (mostly p) and 6% on N3 (mostly p), and 2% on the half of the atoms that is furthest from the defect.", "bonds_and_near_distances_that_change_most_Å_from_+1_to_0": ["Ga1–N1 2.800 → 2.046", "N2–Ga2 2.115 → 2.779", "Ga4–Ir1 2.832 → 2.597", "N3–Ir1 2.212 → 2.436", "Ir1–Ga3 2.655 → 2.450", "N2–Ir1 2.211 → 2.011"], "columns": "atom | place at x = 0, in Å from the defect's middle | move to x = 1, in Å | moments at x = 0 and 1, in μB | Bader charges likewise", "nearest_atoms": ["Ir1 | 0.00 0.00 0.00 | -0.35 0.25 0.05 | 0.00 0.50 | 0.03 -0.21", "N1 | -0.01 -1.77 -0.23 | 0.40 0.20 0.21 | 0.00 0.19 | -1.23 -1.49", "N2 | -1.57 1.55 0.13 | -0.01 0.30 -0.11 | 0.00 0.13 | -1.62 -1.53", "N3 | 1.58 1.54 0.13 | 0.15 -0.03 -0.01 | 0.00 0.04 | -1.62 -1.63", "Ga1 | 2.00 -0.31 1.06 | -0.19 -0.09 -0.17 | 0.00 0.02 | 1.51 1.63", "Ga2 | -2.01 -0.31 1.05 | -0.06 -0.36 0.06 | 0.00 0.00 | 1.51 1.37", "Ga3 | 0.00 2.50 0.89 | 0.10 0.01 -0.01 | 0.00 0.02 | 1.68 1.64", "Ga4 | -1.57 1.44 -1.86 | 0.01 0.03 -0.04 | 0.00 0.01 | 1.69 1.69"]}, "curves_in_HSE06": {"columns": "x | Q in u½Å | the cell's energy in eV above its own minimum, of Ir_i(+1) | of Ir_i(0). Brackets mark a point that the curve leaves out, as one charge's electrons are changing their state there or before it, and a dash one that wasn't obtained.", "points": ["-0.75 | -6.21 | 2.665 | (3.302)", "-0.59 | -4.92 | 1.452 | 2.193", "-0.42 | -3.51 | 0.643 | 1.472", "-0.26 | -2.15 | 0.213 | 1.075", "0.00 | 0.00 | 0.000 | 0.731", "0.20 | 1.66 | 0.090 | 0.539", "0.40 | 3.32 | 0.309 | 0.357", "0.60 | 4.99 | 0.585 | 0.190", "0.80 | 6.65 | 0.863 | 0.060", "1.00 | 8.31 | 1.147 | 0.000", "1.33 | 11.03 | (1.913) | 0.388", "1.39 | 11.56 | (2.202) | 0.617", "1.53 | 12.74 | – | 1.453", "1.66 | 13.76 | – | 2.673"]}, "repeats": {"HSE06_in_72_sites_at_one_k_point": {"level_above_valence_band_eV": 2.24, "distance_u½Å": 7.48, "relaxation_energies_eV": [1.29, 0.87], "barriers_eV": {"electron": 0.01}, "sum_of_that_cell's_own_two_relaxation_energies_at_those_structures_eV": {"HSE06 in our DFT code": 1.788, "HSE06 in VASP 6.6.1, at 600 eV": 1.778}}}, "host_crystal": {"primitive_cell_Å": ["3.1839 0.0000 0.0000", "-1.5920 2.7574 0.0000", "0.0000 0.0000 5.1846"], "supercell_matrix": [[3, -1, 1], [-2, -3, 2], [1, -2, -2]], "nearest_image_Å": 12.6, "means_over_directions_in_r²SCAN": {"optical_permittivity": 5.43, "static_permittivity": 9.95, "mean_longitudinal_optical_phonon_meV": 91}, "masses_of_one_band_and_valley_in_HSE06": {"electron": {"density_of_states": 0.2, "harmonic_mean": 0.2}, "hole": {"density_of_states": 1.4, "harmonic_mean": 0.51}}}, "notes_on_the_results": {"notes_with_values_in_HSE06_unless_they_name_another_method": ["At the other charge's structure Ir_i(+1) has a lower electronic state than the one whose values are given: by 0.31 eV in HSE06 (net spin 2 μB), 0.40 eV in DD-r²SCAN (net spin 2 μB), 0.49 eV in HISS (net spin 2 μB) and 0.30 eV in r²SCAN (net spin 2 μB).", "In DD-r²SCAN and HISS the level stops moving along the line before it reaches the conduction band. An excited state, which an extended curve may follow, or other motions could still take it there, so this doesn't show that electrons are captured slowly."]}, "run_times": ["HSE06 relaxation and search for lower electronic states in our DFT code, 3 runs (157 atoms): 25 to 68 s each on one H100.", "HSE06 in our DFT code: both charges' relaxations, the points of both curves, and the searches for lower electronic states, 2 runs (73 to 157 atoms): 96 to 239 s each on one H100.", "HSE06 relaxation of the perfect supercell, and band edges in the primitive cell, in our DFT code (156 atoms): 19 s on one H200.", "HSE06 electron–phonon couplings with the band edges in our DFT code (157 atoms): 141 s on one H100.", "DD-r²SCAN in our DFT code: both charges' relaxations, the points of both curves, and the searches for lower electronic states (157 atoms): 355 s on one H100.", "DD-r²SCAN relaxation of the perfect supercell, and band edges in the primitive cell, in our DFT code (156 atoms): 23 s on one H200.", "HISS in our DFT code: both charges' relaxations, the points of both curves, and the searches for lower electronic states (157 atoms): 409 s on one H100.", "HISS relaxation of the perfect supercell, and band edges in the primitive cell, in our DFT code (156 atoms): 28 s on one H200.", "r²SCAN in our DFT code: both charges' relaxations, the points of both curves, and the searches for lower electronic states (157 atoms): 1,317 s on 32 vCPUs (AMD EPYC 9755).", "r²SCAN relaxation of the perfect supercell, and band edges in the primitive cell, in our DFT code (156 atoms): 24 s on 32 vCPUs (AMD EPYC).", "HSE06 relaxation of the perfect supercell, and band edges in the primitive cell, in our DFT code (72 atoms): 15 s on one H100."]}